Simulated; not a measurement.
{"formula": "MnNi3Al4", "space_group": "P4/mmm", "property": "optical response and colour of a metal", "method": {"name": "r²SCAN", "program": "dft", "known_error": "In our tests on 21 metals, its reflectance near 633 nm missed the measured one by 4 percentage points in the median, but by 19 to 28 in copper, TiN and AuAl₂, and in an earlier test by 38 in VN."}, "notes": ["The spectrum is that of independent particles, without local fields or spin–orbit coupling. The free electrons' damping isn't calculated, but taken as 0.1 eV. The transitions between bands are smeared by 0.1 eV, and their lifetimes, which would smooth peaks and dips, are left out.", "A reflectance is a flat surface's at normal incidence, and the colour is that of its mirror reflection in daylight. They and ε are means over polarisations. The film is free-standing and has that mean ε, and the sunlight is AM1.5G. The sphere is far smaller than the wavelength, and a value for a range is a mean over photon energy. The dip is the lowest clear local minimum from 390 to 750 nm, and its place is only rough.", "These are the figures of the magnetic order that is given, and can change much with that order. The plasma energy and colour can be far off if the moments are false.", "The lowest plasmon is taken as the first energy at which ε₁ rises through zero with an ε₂ under 2, or under 5 if that zero is sharp. The strongest peak of energy loss can lie far higher. Over 8 eV ε₁ often grazes zero, so the plasmon can be many eV wide, and another zero could have counted. Its energy hasn't been tested against measurement.", "The remaining notes are on the crystal's structure and ground state.", "r²SCAN can give a metal moments that are too large, or that the real one lacks, and can choose the wrong order."], "caution": "The crystal's structure or ground state is in some doubt; see the notes after the results.", "structure": {"cell": {"a": 2.836, "c": 12.178}, "sites": [["Mn", "1a", 0, 0, 0], ["Ni", "1b", 0, 0, 0.5], ["Ni", "2g", 0, 0, 0.2621], ["Al", "2h", 0.5, 0.5, 0.1419], ["Al", "2h", 0.5, 0.5, 0.381]], "relaxed_in": "r²SCAN", "starting_structure": "a guess, made by putting other elements into another crystal's structure, and relaxing or resizing it with learned potentials"}, "values": {"unscreened_plasma_energy_of_free_electrons_eV": 5.02, "least_unscreened_plasma_energy_over_polarisations_eV": 4.55, "polarisation_of_plasmon_and_onset": "across c", "lowest_plasmon_eV": 18.27, "interband_onset_eV": null, "reflectance_percent": {"450 nm": 46, "550 nm": 42, "633 nm": 46, "650 nm": 48}, "permittivity_at_633_nm": {"ε1": -1.6, "ε2": 9.7}, "dip_in_reflectance": {"wavelength_nm": 510, "reflectance_percent": 41}, "interband_ε2": {"0.5 eV": 99, "0.75 eV": 32, "1 eV": 21, "1.25 eV": 15, "1.5 eV": 12, "2 eV": 9.4, "3 eV": 13, "5 eV": 8.7}, "plasmonic_quality_−ε1/ε2_at_633_nm": 0.16, "colour_CIELAB": {"L*": 71, "a*": 4, "b*": -4, "C*": 6}, "sunlight_absorbed_by_an_opaque_piece_percent": 39, "daylight_through_a_10_nm_film_percent": 39, "width_of_hyperbolic_range_eV": 0.0, "absorption_of_a_small_sphere_in_water_um2_per_um3": {"400 to 700 nm": 20, "700 to 1350 nm": 7.1}, "mean_interband_ε2_from_800_to_2500_nm": 28}, "ground_state": {"method": "r²SCAN", "program": "dft", "energy_above_hull_meV_per_atom": 7, "magnetic_order": "antiferromagnetic", "kind_of_order_is_decided_in_this_method": false}, "notes_on_the_results": {"notes": ["The free electrons' plasma energy is 5.02 eV (5.2 across c and 4.6 along c). The plasmon is given for light polarised across c, where the crystal conducts best. That polarisation's ε₁ first rises through zero at 2.05 eV, but with an ε₂ of 10 that is too damped to count as a plasmon. The lowest zero that is sharp, or has little loss, is the plasmon at 18.27 eV.", "Up to 8 eV, the mean ε₂ of the transitions between bands has local peaks of 14 at 2.8 eV and 12 at 4.6 eV. For light polarised across c, the ε₂ of the transitions between bands is already over 1 at 0.3 eV, the lowest energy that is looked at, so no onset is given. A clear window, in which it stays under 1 just above the plasmon, is looked for only where the plasmon lies under 5 eV.", "Between 0.5 and 5 eV, a small sphere of it in water absorbs with its most prominent peak at 3.72 eV, where its cross-section for each volume is 41 μm² per μm³ and ε is −1.2 + 7.9i for the polarisation that absorbs most. By 5 eV that cross-section has risen further, to 49. The sphere's plasmon needs ε₁ near −3.5 and a small ε₂.", "From 3.31 eV to 3.84 eV, ε₁ is negative for one polarisation and positive for another, and that is the widest of several such stretches. But to count as hyperbolic it has to be larger in size than ε₂ in both, and no such range is 0.05 eV wide. Within that stretch it comes nearest at 3.70 eV, where ε is 1.2 + 7.4i across c and −1.3 + 8.1i along c.", "The remaining notes are on the crystal's structure and ground state.", "The magnetic order is undecided, since the lowest states are too close to rank with confidence."]}, "run_times": {"this_property": ["r²SCAN single point with independent-particle optics (16 atoms, 576 k-points, 288-point k-mesh for the optics, 188 bands, k·p interpolation between the k-points, spin-polarised): 2.1 min on 16 vCPUs (AMD EPYC)."]}}